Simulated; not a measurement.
{"formula": "Sc5O2", "space_group": "C2/c", "property": "electric field gradients and quadrupole couplings", "method": {"name": "r²SCAN", "program": "dft", "known_error": "In our tests on 74 crystals, none a known magnet or with a U, 83 quadrupole couplings lay typically 10% from the measured ones, but small ones can be far off, and in four salts with nearly degenerate d orbitals Fe's Mössbauer splittings were mostly 1.6 to 3 times too large."}, "notes": ["The gradients are for atoms at rest. Vzz is the tensor's principal value of largest size. A coupling is the size of eQVzz/h, for the isotope's tabulated quadrupole moment Q (Stone, IAEA, INDC(NDS)-0833, 2021). A site's number counts its element's sites in the structure's order.", "The gradients are those of the magnetic state, whose order, uneven filling of the orbitals or slight distortion can give a site a gradient or an asymmetry that the structure's symmetry forbids. Where it makes a site's atoms differ, the largest is given. An NQR line leaves out the hyperfine field of that order, which would split it.", "The remaining notes are on the crystal's structure and ground state.", "r²SCAN can give a metal moments that are too large, or that the real one lacks, and can choose the wrong order."], "caution": "Some of these results are doubtful; see the notes after them.", "values": {"sites": {"Sc1": {"Vzz_1e21_V_per_m2": -0.85, "asymmetry": 0.58, "Vzz_axis": "at 69° to its shortest bond (to O)", "isotope": "45Sc", "quadrupole_coupling_size_MHz": 4.5, "highest_NQR_line_MHz": 0.931}, "Sc2": {"Vzz_1e21_V_per_m2": -1.25, "asymmetry": 0.41, "Vzz_axis": "at 24° to its shortest bond (to O)", "isotope": "45Sc", "quadrupole_coupling_size_MHz": 6.65, "highest_NQR_line_MHz": 1.4}, "Sc3": {"Vzz_1e21_V_per_m2": -1.74, "asymmetry": 0.79, "Vzz_axis": "at 21° to its shortest bond (to O)", "isotope": "45Sc", "quadrupole_coupling_size_MHz": 9.26, "highest_NQR_line_MHz": 1.85}, "O": {"Vzz_1e21_V_per_m2": -0.52, "asymmetry": 0.62, "isotope": "17O", "quadrupole_coupling_size_MHz": 0.322, "highest_NQR_line_MHz": 0.091}}}, "structure": {"cell": {"a": 14.182, "b": 5.508, "c": 6.204, "beta": 105.04}, "sites": [["Sc", "4e", 0, 0.0914, 0.25], ["Sc", "8f", 0.1009, 0.4248, 0.9703], ["Sc", "8f", 0.2021, 0.0725, 0.6399], ["O", "8f", 0.1529, 0.2435, 0.3087]], "relaxed_in": "r²SCAN", "starting_structure": "a calculated one from the Alexandria database"}, "ground_state": {"method": "r²SCAN", "program": "dft", "energy_above_hull_meV_per_atom": 47, "magnetic_order": "antiferromagnetic"}, "notes_on_the_results": {"notes": ["At O, a coarser mesh of k-points may change the gradient by up to a quarter, or by 0.04 × 10²¹ V/m² where it is small.", "The remaining notes are on the crystal's structure and ground state.", "Against the structure on which the magnetic orders were first compared, the lowest one's relaxation strains the crystal by up to 1.4% and shifts atoms by up to 0.07 Å.", "The ground state's bands, in r²SCAN, touch or overlap only slightly, and that functional can close a real gap."]}, "run_times": {"this_property": ["r²SCAN single point with electric field gradients (14 atoms, 880 k-points, spin-polarised): 3.5 min on 16 vCPUs (Intel Xeon).", "r²SCAN single point with electric field gradients (14 atoms, 420 k-points, spin-polarised): 7.1 min on 4 vCPUs (Intel Xeon).", "Together these used 84 vCPU-minutes."]}}